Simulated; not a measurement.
{"material": "amorphous Si₀.₇Nb₀.₃O₁.₈₄N₀.₂ on 4H-SiC", "family": "amorphous insulators on GaN and silicon carbide", "design": {"channel": "4H-SiC", "host": "Si", "guest": "Nb", "share": 0.3, "nitrogen": 0.1}, "what": "band alignment of amorphous Si₀.₇Nb₀.₃O₁.₈₄N₀.₂ on 4H-SiC(0001)", "method": "The line-up is the mean of 10 stacks in r²SCAN, and the insulator's edges are the median of 6 vibrating cells in dielectric-dependent PBE0. All were quenched with the learned potential PET-MAD. The channel's edges are HSE06's, with spin–orbit coupling. The code is our DFT code, but for the channel's lattice and spin–orbit shift and the permittivity, which are VASP's. The interfaces are abrupt, with no interlayer. A stack has a gap if r²SCAN gives it over 0.3 eV at its one k-point. The others are averaged in, and the barriers are unsound if they are the majority. The optical permittivity is from r²SCAN in VASP.", "check_against_measurements": {"summary": "Barriers for holes were compared with 18 photoemission values from three groups, mostly of simple oxides on GaN. A change of insulator within one group's values was 0.63 eV off, against 1.03 eV for predicting no change, but among the metal oxides alone it was hardly better than predicting no change. Barriers for electrons failed the same check (1.6 eV off, no better than no change), and oxynitrides, the interface's own dipole and the other properties are unchecked.", "properties": {"barrier for holes": {"bar": "missed, with an error in a change of 0.63 eV, where 0.5 was allowed and predicting no change gives 1.03", "least_change_taken_as_resolved": "0.65 eV"}}, "failed": {"barrier for electrons": "an error in a change of 1.63 eV, against a bar of 0.50 and 1.60 for predicting no change"}}, "known_limit": "Against 12 measured cases on GaN and SiC, ten of this method's conduction edges were within about 0.8 eV, as often high as low. MgO's was about 3 eV too low, and that of an oxide of Al and Ti 1.5 eV too high. So a change in the barrier for electrons between insulators was no better than predicting none.", "caveats": ["By our own rule, a cell is partly crystallised if its cations' strongest Bragg peak is over half a perfect crystal's. Glassy ones have 0.15 to 0.4 of it, and some lie between.", "The hybrid's gaps of these glasses can miss those of real films by about 2 eV either way. Silica's is 9.9 eV against a measured 8.9 (Afanas'ev and Stesmans, 2000), and MgO's barriers on GaN are 2.3 eV for holes and 0.1 for electrons, against a measured 1.2 and 2.8 (Supardan and colleagues, 2019)."], "against_photoemission": "This very pair wasn't compared. In the check's SiO₂ on 4H-SiC, the insulator's conduction edge over the channel's valence edge is 0.13 eV above one group's measured value, and the barrier for holes is 0.88 eV above one group's measured value. Nitrogen moves the valence edge, and this design may miss by another amount.", "percent_of_stacks_with_a_gap": 100.0, "channel_gap_ev": 3.137, "values": {"electron_barrier_ev": 0.563, "hole_barrier_ev": 2.217, "insulator_gap_ev": 5.916, "density_g_cm3": 2.828, "optical_permittivity": 2.836}, "standard_errors_of_sampling": {"electron_barrier_ev": 0.174, "hole_barrier_ev": 0.31, "insulator_gap_ev": 0.307, "density_g_cm3": 0.052, "optical_permittivity": 0.045}, "partly_crystallised_but_counted_with_the_rest": {"stacks": "0 of 10", "cells_of_the_glass": "0 of 6"}, "definitions": "The barrier for holes is the channel's valence edge less the insulator's, and that for electrons is the insulator's conduction edge less the channel's. By our own rule, the glass's valence edge passes over one filled level for every 20 anions, which in oxides usually puts it 0.2 to 0.7 eV under the highest, and with nitrogen can put it further. Its conduction edge passes over up to as many empty levels that are spread over fewer than ten atoms.", "run_times": ["r²SCAN and HSE06 on the channel's crystal in our DFT code (8 atoms): 8 s on 16 vCPUs (Intel Xeon).", "melt, quench and vibrations of the glass with PET-MAD, 6 runs (110 atoms): 2,064 to 2,409 s each on 4 vCPUs (AMD EPYC).", "r²SCAN relaxation of the glass in our DFT code, 6 runs (110 atoms): 165 to 883 s each on 16 vCPUs (AMD EPYC, Intel Xeon).", "levels of the glass in our DFT code, once with HSE06 and twice with dielectric-dependent PBE0, 6 runs (110 atoms): 174 to 503 s each on 16 vCPUs (AMD EPYC, Intel Xeon).", "melt and quench of the insulator on the channel with PET-MAD, 10 runs (283 atoms): 642 to 3,056 s each on 16 vCPUs (AMD EPYC, Intel Xeon).", "r²SCAN relaxation of the stack in our DFT code, 10 runs (379 atoms): 185 to 253 s each on 16 vCPUs (AMD EPYC)."]}